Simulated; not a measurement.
{"formula": "Cs3Rb2NpO6", "space_group": "C2/m", "property": "electric field gradients and quadrupole couplings", "method": {"name": "r²SCAN", "program": "dft", "known_error": "In our tests on 74 crystals, 83 quadrupole couplings of various elements lay typically 10% from the measured ones, and within 25% four times in five, though small ones can be far off."}, "notes": ["The gradients are for atoms at rest. Vzz is the tensor's principal value of largest size. A coupling is the size of eQVzz/h, for the isotope's tabulated quadrupole moment Q (Stone, IAEA, INDC(NDS)-0833, 2021). A site's number counts its element's sites in the structure's order. The gradients are calculated with harder PAW data than usual, which can change the gradients at elements other than Np by about a tenth.", "Spin–orbit coupling is left out, which can move the gradients at and beside Np. In our tests it moved some heavy elements' by next to nothing, and Bi's in Bi₂Se₃ by over half.", "The remaining notes are on the crystal's structure and ground state.", "Where empty 5f levels set the gap, that in r²SCAN can be far narrower than a hybrid functional's, and we haven't tested it against measurement.", "With spin–orbit coupling a gap in r²SCAN is usually too narrow, so it needn't be nearer the real one than the gap without."], "structure": {"cell": {"a": 6.87, "b": 11.848, "c": 6.893, "beta": 108.77}, "sites": [["Cs", "2a", 0, 0, 0], ["Cs", "4g", 0, 0.3294, 0], ["Rb", "4h", 0, 0.1662, 0.5], ["Np", "2d", 0, 0.5, 0.5], ["O", "4i", 0.3215, 0, 0.6875], ["O", "8j", 0.1808, 0.3794, 0.6788]], "relaxed_in": "r²SCAN", "starting_structure": "a calculated one from the Alexandria database"}, "values": {"sites": {"Cs1": {"Vzz_1e21_V_per_m2": -28.6, "asymmetry": 0.18, "isotope": "133Cs", "quadrupole_coupling_size_MHz": 2.37, "highest_NQR_line_MHz": 0.507}, "Cs2": {"Vzz_1e21_V_per_m2": -17.0, "asymmetry": 0.41, "isotope": "133Cs", "quadrupole_coupling_size_MHz": 1.41, "highest_NQR_line_MHz": 0.297}, "Rb": {"Vzz_1e21_V_per_m2": 9.42, "asymmetry": 0.1, "isotope": "87Rb", "quadrupole_coupling_size_MHz": 30.4, "highest_NQR_line_MHz": 15.2}, "Np": {"Vzz_1e21_V_per_m2": -6.09, "asymmetry": 0.39, "Vzz_axis": "along c"}, "O1": {"Vzz_1e21_V_per_m2": 3.38, "asymmetry": 0.04, "isotope": "17O", "quadrupole_coupling_size_MHz": 2.09, "highest_NQR_line_MHz": 0.628}, "O2": {"Vzz_1e21_V_per_m2": 3.49, "asymmetry": 0.05, "isotope": "17O", "quadrupole_coupling_size_MHz": 2.16, "highest_NQR_line_MHz": 0.648}}}, "ground_state": {"method": "r²SCAN", "program": "dft", "energy_above_hull_meV_per_atom": 0, "magnetic_order": "none"}, "run_times": {"this_property": ["r²SCAN single point with electric field gradients (12 atoms, 160 k-points, 800 eV cutoff): 95 s on 4 vCPUs (Intel Xeon)."]}}